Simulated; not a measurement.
{"formula": "ZnSeO3", "space_group": "Pbca", "property": "a structure, formation energy and energy above competing phases from up to four learned potentials", "method": {"name": "a look by learned potentials, starting from the crystal as relaxed in r²SCAN", "program": "UPET 0.3.1; MACE 0.3.16; ASE 3.30", "run_in": "the learned potential PET-MAD", "as_run": ["Learned potentials relaxed the crystal again, with its symmetry kept, so the structure and all values here come from their relaxations and not from DFT's. They give no moments and no gap. This is PET-MAD's structure."], "in_general": "Up to four learned potentials, and not DFT, relax the crystal, its elements and its likeliest competing phases: PET-MAD 1.6 and PET-OMATPES, which learned r²SCAN, and PET-OMat and MACE-MPA-0, which learned PBE. The first that suits it gives the values. None has dispersion or tells magnetic orders apart. For nine in ten dense, nonmagnetic crystals, volume was within 1% of r²SCAN's, and energy above competing phases within 25 meV per atom. ASE relaxes each structure, and our own scripts compare their energies. A gas is taken as a solid, with a fixed correction to r²SCAN's gas in the potentials that learned that functional."}, "notes": ["potential | learned from | space group | volume (Å³ per atom) | formation energy (eV per atom) | height above the lowest mixture (meV per atom) | height above the formula's lowest other listed structure (meV per atom)", "Fixed settings of the potentials' relaxations of a crystal and its competing phases, unless a run says otherwise: BFGS moves the atoms and the cell together, in steps of up to 0.15 Å, until the forces are under 0.003 eV/Å or ten energies in a row lie within 0.04 meV per atom. It stops after 300 steps, or fewer in a cell of over 20 atoms, and has then settled only if its energy moved by under 2 meV per atom in the last fifth of those steps."], "values": {"volume_in_a_learned_potential_at_its_own_relaxed_structure_in_Å³_per_atom": 13.46, "formation_energy_in_a_learned_potential_at_its_own_relaxed_structures_in_eV_per_atom": -1.205, "energy_above_competing_phases_in_a_learned_potential_at_its_own_relaxed_structures_in_meV_per_atom": -47}, "structure": {"cell": {"a": 6.222, "b": 11.983, "c": 7.246}, "sites": [["Zn", "8c", 0.1344, 0.0953, 0.1083], ["Se", "8c", 0.1098, 0.1425, 0.5439], ["O", "8c", 0.0185, 0.5933, 0.153], ["O", "8c", 0.1585, 0.5654, 0.5292], ["O", "8c", 0.1996, 0.233, 0.9666]], "relaxed_in": "r²SCAN", "starting_structure": "a measured one from the Crystallography Open Database"}, "notes_on_the_results": {"notes": ["Learned potentials relaxed the crystal again, with its symmetry kept, so the structure and all values here come from their relaxations and not from DFT's. They give no moments and no gap. This is PET-MAD's structure.", "Relaxed ZnSeO₃: space group Pbca, 40 atoms in the primitive cell, 13.46 Å³ per atom, 4.75 g/cm³", "{\"group\": \"Pbca\", \"cell\": {\"a\": 6.215, \"b\": 11.979, \"c\": 7.232}, \"sites\": [[\"Zn\", \"8c\", 0.1348, 0.0953, 0.1079], [\"Se\", \"8c\", 0.1095, 0.1426, 0.5441], [\"O\", \"8c\", 0.0189, 0.5933, 0.1535], [\"O\", \"8c\", 0.1582, 0.5655, 0.5298], [\"O\", \"8c\", 0.1998, 0.233, 0.9658]]}", "Neighbours: Zn has 5 O at 1.97 to 2.18 Å. Se has 3 O (1 at 1.69, 1 at 1.72 and 1 at 1.74 Å) [SeO₃ trigonal pyramid]. O1 has 1 Se at 1.74 Å and 2 Zn at 1.97 and 2.18 Å. O2 has 1 Se at 1.72 Å and 2 Zn at 2.01 and 2.11 Å. O3 has 1 Se at 1.69 Å and 1 Zn at 1.98 Å (Se–O–Zn 119°). The shortest Zn–Zn distance is 3.23 Å.", "PET-MAD | r²SCAN | Pbca | 13.46 | −1.205 | −47 | −45", "PET-OMATPES | r²SCAN | Pbca | 13.45 | −1.179 | −45 | −38", "PET-OMat | PBE | Pbca | 14.35 | −1.075 | −36 | −57", "MACE-MPA-0 | PBE | Pbca | 14.33 | −1.032 | −40 | −65", "Each potential's energies are on its own scale. It relaxed the elements too, and the listed phases that were likeliest to compete: 6 compounds of other formulas and one other structure of this formula. In PET-MAD the energy above these competing phases is −47 meV per atom, which is the height above the mixture.", "In each potential, the lowest mixture is 87% Zn₂Se₃O₈ (structure by analogy, space group C2/c) and 13% ZnO (from the Materials Project, space group P6_3mc), by atoms. In each potential, the formula's lowest other listed structure is ZnSeO₃ (from the Materials Project, space group Pnma).", "Relaxing the crystal took 11 steps in PET-MAD, 19 steps in PET-OMATPES (from PET-MAD's result), 29 steps in PET-OMat and 28 steps in MACE-MPA-0."]}, "run_times": {"this_calculation": ["The learned potentials MACE-MPA-0, PET-MAD, PET-OMat and PET-OMATPES, relaxation in each, 13 runs: from 20 s (2 atoms) to 69 s (40 atoms) on 4 vCPUs (AMD EPYC), summing to 9.7 min."]}}